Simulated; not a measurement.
{"formula": "AmI4", "space_group": "P-1", "property": "relaxed structure and formation energy", "method": {"name": "r²SCAN+rVV10", "program": "dft", "known_error": "On compounds of Pa to Cm in our tests, with or without rVV10, it missed over 50 measured formation enthalpies by 0.07 to 0.08 eV per atom and 147 volumes by 2.2% on average."}, "notes": ["DFT took every step of the relaxation. No distortion of lower symmetry was looked for, except any that an order of spins or orbitals brings, so the crystal may be unstable against one.", "The values with spin–orbit coupling rest on a further run, with no atom moved and the spins started along c. All the others leave it out. With Pa to Cm we haven't tested the coupling's effect on the formation energy against measurement, and it can differ much between functionals and between programs.", "The hull is built from a list of measured and predicted phases of these elements, in the same method. Most of those were relaxed by a learned potential and then loosely by DFT, which in a few left the potential's cell as it was.", "In our tests the cohesive energies of Th to Cm missed by up to 1 eV per atom.", "The density takes Am's mass number as 243.", "A label such as I1 counts that element's sites, in the structure's order.", "Nearly all the compounds of Am from which the hull is built are copies of like elements' compounds, so a missing competing phase is likelier than usual.", "A partly filled 5f shell has several states in r²SCAN, and a calculation can end in one that is up to 0.1 eV per atom above the lowest, with another gap and another ranking of the magnetic orders. In our tests against measurement, r²SCAN bound trivalent americium too weakly, by about 0.8 eV for each Am atom, and tetravalent by 0.4. So it can make americium divalent where it really isn't.", "The moments on americium are the spins alone, without the orbital moment, which opposes the spin and is usually as large or larger. The real moments on americium, and their order, may be quite different, or they may vanish.", "Americium has no stable isotope, so this crystal is radioactive.", "r²SCAN+rVV10 can give a metal moments that are too large, or that the real one lacks, and can choose the wrong order."], "caution": "Some of these results are doubtful; see the notes after them.", "values": {"formation_energy_eV_per_atom": -1.058, "energy_above_hull_meV_per_atom": 28, "cohesive_energy_eV_per_atom": 2.74, "band_gap_eV": 0.0, "states_at_fermi_level_per_eV_per_atom": 0.2, "unenhanced_sommerfeld_coefficient_mJ_per_K2_per_mol_of_atoms": 0.47, "density_g_per_cm3": 6.04, "volume_Å3_per_atom": 41.31, "magnetic_order": "ferromagnetic", "kind_of_order_is_decided_in_this_method": false, "net_moment_μB_per_formula_unit": 6.0, "formation_energy_with_spin_orbit_eV_per_atom": -1.06, "band_gap_with_spin_orbit_eV": 0.0, "states_at_fermi_level_with_spin_orbit_per_eV_per_atom": 0.53, "dimensions_of_bonding": 2, "is_polar": false, "nearest_neighbours_Å": {"I–I": 2.83, "Am–I": 3.09}, "neighbours": {"Am": "8 I (7 at 3.09 to 3.43 and 1 at 3.96 Å)", "I1": "2 Am at 3.18 and 3.23 Å and 1 I at 3.22 Å", "I2": "2 Am at 3.09 and 3.19 Å (104° apart)", "I3": "2 I at 2.83 and 3.22 Å and 2 Am at 3.43 and 3.96 Å", "I4": "2 Am at 3.09 and 3.15 Å (97° apart)"}, "lowest_mixture_of_other_formulas": [{"formula": "AmI3", "space_group": "Cmcm", "share_of_atoms": 0.8, "formation_energy_eV_per_atom": -1.357, "structure_is_by_analogy": true}, {"formula": "I2", "share_of_atoms": 0.2}], "energy_above_that_mixture_meV_per_atom": 28}, "structure": {"cell": {"a": 7.887, "b": 7.91, "c": 8.014, "alpha": 69.02, "beta": 64.49, "gamma": 71.33}, "sites": [["Am", "2i", 0.1771, 0.0049, 0.1893], ["I", "2i", 0.0779, 0.687, 0.5745], ["I", "2i", 0.1291, 0.7477, 0.0064], ["I", "2i", 0.3321, 0.117, 0.4689], ["I", "2i", 0.4259, 0.2716, 0.855]], "relaxed_in": "r²SCAN+rVV10", "before_relaxation": {"source": "a guess, made by putting other elements into another crystal's structure, with its cell estimated from like compounds, by learned potentials and a fit to DFT's volumes", "space_group": "P-1", "cell": {"a": 7.805, "b": 8.181, "c": 8.288, "alpha": 72.01, "beta": 62.68, "gamma": 74.97}, "sites": [["Am", "2i", 0.1576, 0.0021, 0.1907], ["I", "2i", 0.0615, 0.7084, 0.5671], ["I", "2i", 0.1115, 0.7543, 0.0051], ["I", "2i", 0.3344, 0.1066, 0.4755], ["I", "2i", 0.442, 0.2478, 0.8862]]}}, "notes_on_the_results": {"notes": ["The states at the Fermi level are averaged over about 0.1 eV. Its bands overlap so little that this average may be what gives it most of them, so they and the Sommerfeld coefficient are only rough.", "Through its 8 I, Am shares a face with 1 Am, and edges with 2 Am.", "The strongest bonds, judged by their lengths, form layers, and the shortest contact between those is I–I at 4.04 Å.", "The formation energy is relative to double hcp Am (antiferromagnetic in r²SCAN+rVV10, unlike the real metal) and solid I₂.", "Only estimates put some other structures of this formula higher, so one may still be lower. They rest on stored DFT results in the DFT code's r²SCAN, shifted by a fit to the scale of the DFT code's r²SCAN+rVV10. Only the shift depends on structures that a learned potential relaxed.", "The magnetic order is undecided, since the lowest states are too close to rank with confidence.", "Any gap is under 0.05 eV, as the valence and conduction bands touch or nearly do. They are at most 0.02 eV apart. r²SCAN puts the filled 5f levels of americium too high and the empty ones too low, which can close a gap, and then makes its magnetic order unreliable. Such salts are usually insulators, so the real crystal may well have a gap.", "With spin–orbit coupling it has no gap, as the valence and conduction bands, of both spins together, overlap by at least 0.04 eV. Spin–orbit coupling's change in the states at the Fermi level is so large that it may come from a sharp peak in the density of states, and is then unreliable."]}, "run_times": {"relaxation_and_ground_state": ["r²SCAN+rVV10 single point, 29 runs (spin-polarised): from 27 s (10 atoms, 60 k-points, light settings) to 5.3 min (20 atoms, 24 k-points, light settings) on 16 vCPUs, summing to 58 min.", "r²SCAN+rVV10 relaxation, 5 runs (spin-polarised): from 5.3 min (10 atoms, 240 k-points, 2 steps) to 34 min (20 atoms, 144 k-points, 3 steps) on 16 vCPUs (Intel Xeon), summing to 77 min.", "r²SCAN+rVV10 relaxation (40 atoms, 72 k-points, spin-polarised, 3 steps): 60 min on 32 vCPUs (Intel Xeon).", "r²SCAN+rVV10 single point with band energies, 4 runs (10 atoms, 288 k-points, spin-polarised): from 5.0 min (bands at 30 k-points) to 9.0 min (bands at 316 k-points) on 16 vCPUs (Intel Xeon), summing to 26 min.", "r²SCAN+rVV10 single point with density of states (10 atoms, 60 k-points, 480-point k-mesh for the density of states, spin-polarised): 2.6 min on 16 vCPUs (Intel Xeon).", "r²SCAN+rVV10+SOC single point with density of states (10 atoms, 60 k-points, 480-point k-mesh for the density of states): 22 min on 16 vCPUs (Intel Xeon).", "r²SCAN+rVV10+SOC single point with band energies (10 atoms, 60 k-points, bands at 22 k-points): 19 min on 16 vCPUs (Intel Xeon).", "Together these used 87 vCPU-hours."]}}